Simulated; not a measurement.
{"formula": "BiIn2SnTe4", "space_group": "P2/m", "property": "electric field gradients and quadrupole couplings", "method": {"name": "r²SCAN+rVV10", "program": "dft", "known_error": "In our tests on 74 crystals, 83 quadrupole couplings of various elements lay typically 10% from the measured ones, and within 25% four times in five, though small ones can be far off."}, "notes": ["Spin–orbit coupling is left out, which can move the gradients at and beside Bi, In, Sn and Te. In our tests it moved some heavy elements' by next to nothing, and Bi's in Bi₂Se₃ by over half."], "caution": "Some of these results are doubtful; see the notes after them.", "values": {"sites": null}, "structure": {"cell": {"a": 7.691, "b": 4.461, "c": 7.787, "beta": 109.26}, "sites": [["Bi", "1a", 0, 0, 0], ["In", "1f", 0, 0.5, 0.5], ["In", "1g", 0.5, 0, 0.5], ["Sn", "1e", 0.5, 0.5, 0], ["Te", "2m", 0.2507, 0, 0.7499], ["Te", "2n", 0.2509, 0.5, 0.2507]], "relaxed_in": "r²SCAN+rVV10", "starting_structure": "a calculated one from the Alexandria database"}, "ground_state": {"method": "r²SCAN+rVV10", "program": "dft", "energy_above_hull_meV_per_atom": 44, "magnetic_order": "none"}, "notes_on_the_results": {"notes": ["The gradients are for atoms at rest. Vzz is the tensor's principal value of largest size, in 10²¹ V/m², and η its asymmetry. C_Q is the size of eQVzz/h, for ²⁰⁹Bi, which has spin 9/2 and Q = −422 mb (arXiv:2503.19488). A site's number counts its element's sites in the structure's order. None is given as a value, since a gradient at Bi didn't settle.", "The gradient at Bi didn't settle, since its Vzz of about −1.98 changes by 0.57 on a coarser mesh of k-points.", "Vzz at other sites: In1 +0.18, In2 −0.47, Sn +0.28 (with η = 0.97, so of unsure sign), Te1 +5.33, Te2 −5.46. Vzz at Sn is unsure, since it changes much with the k-points.", "At another element's site that isn't called unsure, a coarser mesh of k-points may change the gradient by up to a quarter, or by 0.04 × 10²¹ V/m² where it is small."]}, "run_times": {"this_property": ["r²SCAN+rVV10 single point with electric field gradients, 2 runs (8 atoms, 800 eV cutoff): 56 s (686 k-points) and 1.7 min (1,458 k-points) on 16 vCPUs (AMD EPYC)."]}}